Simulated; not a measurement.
{"formula": "MgNi3B2", "space_group": "P6_422", "property": "dilute substitutional solute", "of": {"solute": "Co"}, "method": {"name": "r²SCAN supercell, relaxed in a fixed cell and corrected for its strain", "program": "dft", "known_error": "In pure non-magnetic metals, plain r²SCAN missed 22 measured heats of solution by 0.13 eV on average and up to 0.5, 32 changes of volume by 0.6 Å³ and up to 3.8, with transition metals' the worst, and 18 bindings with a vacancy by 0.07 eV and up to 0.2, and all three heats at saturation were 0.3 to 0.7 eV too high; no compound was checked."}, "notes": ["One atom of Co took the place of one of Ni or Mg or B in a supercell of 72 atoms that repeats every 9.7 Å, and the atoms were relaxed in the fixed cell. Each of four unlike sites was calculated.", "An element's sites are numbered in the order in which the structure lists them."], "structure": {"cell": {"a": 4.843, "c": 8.693}, "sites": [["Mg", "3a", 0, 0, 0], ["Ni", "3d", 0.5, 0, 0.5], ["Ni", "6f", 0.5, 0, 0.2076], ["B", "6i", 0.3868, 0.7736, 0]], "relaxed_in": "r²SCAN", "starting_structure": "a calculated one from the Materials Project"}, "values": {"replaces": "Ni", "site": ["Ni", "6f", 0.5, 0, 0.2076], "heat_of_solution_from_its_element_eV": -0.35, "chemical_potential_of_the_replaced_atom_for_that_heat_from_its_element_eV": -0.6, "heat_of_solution_at_saturation_eV": -0.05, "change_of_volume_Å3_per_solute_atom": -0.4}, "ground_state": {"method": "r²SCAN", "program": "dft", "energy_above_hull_meV_per_atom": 0, "magnetic_order": "none"}, "notes_on_the_results": {"notes": ["Its heat of solution on Ni2 is −0.35 eV, counted from ferromagnetic fcc Co (space group Fm-3m, lower in r²SCAN than its usual form), so dissolving it gives off heat. That is for the growth of the host that favours the solute most, with a chemical potential, counted from the element at 0 K, of −0.60 eV for Ni, in equilibrium with solid MgB₂ from the Materials Project. The heat would be −0.13 eV on Ni1, 0.50 eV on Mg and 2.27 eV on B, in the growth that favours each. So those differences needn't be site preferences. The Co prefers the site of Ni2 to that of Mg by 1.79 eV where the host is grown poorest in Ni, the site of Ni2 to that of Mg by 0.56 eV where it is poorest in Mg, and the site of Ni2 to that of Mg by 0.95 eV where it is poorest in B. At saturation the heat on Ni2 is −0.05 eV, with chemical potentials, counted from the elements at 0 K, of 0.00 eV for Co and −0.30 eV for Ni, in equilibrium with solid MgCoNi₂B₂ from our own calculations. That heat depends on how stable solid MgCoNi₂B₂ really is, for which only a predicted structure was used. With little or no cost even then, it may dissolve far beyond the dilute limit, or form a compound that isn't listed. r²SCAN puts the magnetic metal Co too low in energy beside many of its compounds, so a heat that is counted from it may be some tenths of an eV too high, above all where the solute loses its moment.", "With the Co on Ni2, relaxing moves the nearest atoms: 4 B by 0.03 Å inwards. The Co stays on the site, and as nearest neighbours has 4 B at 1.97 to 2.01 Å. By the cell's stress and the host's bulk modulus, each atom of Co would shrink the crystal by 0.4 Å³, or 4% of a mean atom's volume. The Co has next to no moment.", "On Ni1 the Co would change the volume by −0.3 Å³, has next to no moment, and has 4 B at 2.17 Å and 6 Ni at 2.46 to 2.56 Å. On Mg it would change the volume by −3.0 Å³, has a moment of 1.93 μB, and has 4 B at 2.53 Å, 12 Ni at 2.64 to 3.03 Å and 2 Mg at 2.78 Å. On B it would change the volume by +11.2 Å³, has a moment of 1.47 μB, and has 1 B at 1.88 Å and 6 Ni at 2.19 to 2.40 Å.", "No site between the atoms was calculated. Each cell was relaxed again after the Co had been pushed 0.3 Å off its place, so that no symmetry could hold it. That gained no more than 0.02 eV. A lower form may still have been missed. Zero-point motion and the entropy of vibrations are left out."]}, "run_times": {"this_property": ["Choice of a supercell: 3 s on 16 vCPUs (AMD EPYC).", "r²SCAN single point, 11 runs: from 24 s (18 atoms, 768 k-points) to 6.4 min (72 atoms, 192 k-points, spin-polarised) on 16 vCPUs (AMD EPYC), summing to 23 min.", "r²SCAN relaxation in a fixed cell, 18 runs (72 atoms, 3×3×3 k-mesh): from 36 s (4 steps) to 4.4 min (spin-polarised, 5 steps) on 16 vCPUs (AMD EPYC), summing to 33 min.", "Together these used 15 vCPU-hours.", "Its runs, timed or not, include those on the perfect crystal, but not any shared ones behind its elements' energies and its competing phases."]}}